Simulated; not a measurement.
{"formula": "CaBiSbO6", "space_group": "P-31c", "property": "Seebeck coefficient against doping and temperature", "of": {"carriers": "holes"}, "method": {"name": "Boltzmann equation at a constant relaxation time, on HSE06's bands with spin–orbit coupling, as our own script fitted them to its levels and r²SCAN's", "program": "The DFT code and BoltzTraP2 26.3.1", "known_error": "In our only tests with gaps over 1 eV in r²SCAN, on three oxides and TiCoSb, whose gaps reach 2.2 eV, it fell short of all 14 measured coefficients, typically by a third."}, "notes": ["BoltzTraP2 interpolated the bands from 41 k-points that symmetry leaves distinct, and misses further points near the edges by about 5 meV.", "Each mass is that of one parabolic band with as many holes and the same conductivity or Seebeck coefficient.", "The values without an axis are for grains of all orientations side by side.", "While one sign of carrier conducts, the coefficient depends on how the relaxation time changes with energy, and not on its length. The second set of values has scattering in proportion to the density of states, which in doped crystals missed measurements by more, nearly always falling short, and sometimes had the wrong sign.", "Doping only moves the Fermi level in the static crystal's bands, which is crude at 10²¹ per cm³. Phonon drag and polarons are left out, and whether the crystal can be so doped or so heated isn't calculated.", "The remaining notes are on the crystal's structure and ground state.", "The gap in r²SCAN is typically 20 to 30% too narrow, by our tests."], "caution": "Some of these results are doubtful; see the notes after them.", "values": {"net_doping_per_cm3": [1e+18, 1e+19, 1e+20, 1e+21], "seebeck_coefficient_microvolt_per_K": {"300 K": [734, 536, 338, 149], "600 K": [819, 621, 423, 228], "900 K": [870, 672, 474, 278]}, "seebeck_coefficient_with_scattering_by_density_of_states_microvolt_per_K": {"300 K": [682, 483, 285, 91], "600 K": [766, 567, 369, 174], "900 K": [824, 625, 427, 232]}, "seebeck_coefficient_by_axis_microvolt_per_K": {"a": {"300 K": [737, 539, 341, 152], "600 K": [826, 627, 429, 235], "900 K": [880, 682, 484, 288]}, "c": {"300 K": [731, 533, 335, 146], "600 K": [814, 616, 418, 223], "900 K": [862, 663, 465, 268]}}, "conductivity_over_relaxation_time_1e18_per_ohm_m_s": {"300 K": [0.0056, 0.056, 0.55, 4.7], "600 K": [0.0029, 0.029, 0.29, 2.6], "900 K": [0.002, 0.02, 0.2, 1.8]}, "conductivity_over_relaxation_time_by_axis_1e18_per_ohm_m_s": {"a": {"300 K": [0.0037, 0.037, 0.36, 3.1], "600 K": [0.002, 0.02, 0.2, 1.8], "900 K": [0.0014, 0.014, 0.14, 1.3]}, "c": {"300 K": [0.0094, 0.094, 0.93, 7.8], "600 K": [0.0048, 0.048, 0.48, 4.3], "900 K": [0.0031, 0.031, 0.31, 2.9]}}, "fermi_level_below_the_valence_band_top_eV": {"300 K": [-0.17, -0.11, -0.05, 0.03], "600 K": [-0.4, -0.28, -0.16, -0.04], "900 K": [-0.65, -0.47, -0.29, -0.11]}, "conductivity_mass_in_electron_masses": {"300 K": [5.0, 5.0, 5.1, 6.0], "600 K": [9.6, 9.6, 9.7, 11], "900 K": [14, 14, 14, 15]}, "seebeck_mass_in_electron_masses": {"300 K": [6.4, 6.4, 6.4, 6.0], "600 K": [6.2, 6.2, 6.2, 6.1], "900 K": [6.2, 6.2, 6.2, 6.1]}, "highest_power_factor_over_relaxation_time_1e10_W_per_m_K2_s": {"300 K": 11, "600 K": 14, "900 K": 14}, "doping_at_that_power_factor_per_cm3": {"300 K": 7e+20, "600 K": 1e+21, "900 K": 1e+21}, "seebeck_coefficient_at_that_power_factor_microvolt_per_K": {"300 K": 181, "600 K": 228, "900 K": 278}, "gap_of_these_bands_eV": 3.3}, "structure": {"cell": {"a": 5.399, "c": 10.014}, "sites": [["Ca", "2b", 0, 0, 0], ["Bi", "2c", "1/3", "2/3", 0.25], ["Sb", "2d", "2/3", "1/3", 0.25], ["O", "12i", 0.0154, 0.3719, 0.6386]], "relaxed_in": "r²SCAN", "starting_structure": "a calculated one from the Alexandria database"}, "ground_state": {"method": "r²SCAN", "program": "dft", "energy_above_hull_meV_per_atom": 40, "magnetic_order": "none"}, "notes_on_the_results": {"notes": ["The holes are so heavy that they may hop rather than move in bands, which the calculation assumes.", "The bands are r²SCAN's, corrected by a fit to HSE06's own levels at 48 k-points. Near the edges the fit misses a point that is left out of it by about 11 meV, on average.", "The bands have a gap of 3.30 eV, against a gap of 2.24 eV in r²SCAN with spin–orbit coupling.", "Within 0.3 eV of their top, the valence bands have maxima at H (2 valleys), at L (3 valleys, 0.09 eV lower), at a point near k = (0.67, −0.33, 0.08) (2 valleys, 0.14 eV lower), at a point near k = (0.24, −0.12, 0.06) (one valley, 0.18 eV lower) and further off at other points. Here k is in the reciprocal axes of the conventional cell. Near the valence band's top the fit misses one of HSE06's own levels by 41 meV, so a valley there may be only the fit's, and the holes' masses and coefficients may be well off. Valleys with a barrier of under 15 meV between them count as one.", "The highest power factor is sought among the dopings of 10¹⁷ to 10²¹ per cm³ that give the coefficient the carriers' own sign, and leave the Fermi level within 0.5 eV of the gap. At 600 and 900 K it is still rising at one of those limits."]}, "run_times": {"this_property": ["r²SCAN+SOC single point with band energies, 4 runs (18 atoms, 48 k-points): from 6 s (bands at 6 k-points) to 41 s (bands at 66 k-points) on 16 vCPUs, summing to 70 s.", "Gaussian-process model of a hybrid's correction to the bands, 4 runs: 1 to 2 s each on 4 vCPUs (AMD EPYC), summing to 6 s.", "HSE06+SOC single point with band energies, 4 runs (18 atoms, 18 k-points, light settings): from 3.6 min to 5.0 min (both of those: bands at 9 k-points) on 16 vCPUs (Intel Xeon), summing to 18 min.", "BoltzTraP2, band interpolation and Boltzmann transport (18 atoms, 20 bands, 41 irreducible k-points): 7 s on 4 vCPUs (AMD EPYC).", "BoltzTraP2, band interpolation and search for valleys (18 atoms, 20 bands, 41 irreducible k-points): 3 s on 4 vCPUs (AMD EPYC).", "Together these used 5.0 vCPU-hours."]}}